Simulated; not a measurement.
{"material": "amorphous Al₂Hf₂O₇ on InAs", "family": "amorphous insulators on silicon, germanium and other cubic channels", "design": {"channel": "InAs", "host": "Al", "guest": "Hf", "share": 0.5, "nitrogen": 0}, "what": "one cell of amorphous Al₂Hf₂O₇", "formula": "Al20Hf20O70", "method": "Quenched from the melt with the learned potential PET-MAD, which also gave the vibrations, and relaxed with its cell in r²SCAN (our DFT code). The gap with vibrations is from one snapshot, so its difference from the gap at rest is noisy. A gap is at Γ. It passes over one filled level for every 20 anions, and up to as many empty ones that are spread over fewer than ten atoms. The optical permittivity is from r²SCAN in VASP.", "check_against_measurements": {"summary": "This method failed its check, against internal photoemission from one group on 12 channels and photoemission from seven groups on silicon. Between channels, a change in the insulator's conduction edge over the channel's valence edge was 0.68 eV off (root mean square), where 0.5 was allowed and predicting no change gives 0.70. A change of insulator was 0.69 eV off for electrons, against 0.64, and 0.87 for holes, against 0.92. Without silica, both were about twice as far off as predicting no change. Against internal photoemission, the conduction edges of insulators other than silica lay 0.5 eV too low on silicon, on average, and 0.5 eV too high on germanium. Barriers for holes were 0.7 eV too high on average, and Al₂O₃'s and HfO₂'s on silicon 0.9 to 2.3 eV too high. Nine of the alloy channels weren't compared, SiGe among them. The channel's gap, which the barrier for electrons subtracts, is unchecked, as are the density, the permittivity and the bonds.", "properties": {}}, "caveats": ["By our own rule, a cell is partly crystallised if its cations' strongest Bragg peak is over half a perfect crystal's. Glassy ones have 0.15 to 0.4 of it, and some lie between.", "The hybrid's gaps of these glasses can miss those of real films by about 2 eV either way. Silica's is 9.9 eV against a measured 8.9 (Afanas'ev and Stesmans, 2000)."], "quench_ps": 13.8, "partly_crystallised": false, "density_g_cm3": 6.605, "optical_permittivity_zz": 3.562, "gap_ev": {"r2scan": 4.712, "hse06": 5.762, "dielectric_dependent_pbe0": 6.805, "dielectric_dependent_pbe0_with_vibrations": 6.727}, "cations": {"Al": {"anions_around": 4.6, "median_bond_angstrom": 1.808}, "Hf": {"anions_around": 6.6, "median_bond_angstrom": 2.128}}, "largest_force_left_ev_angstrom": 0.027, "structure_from_learned_potential": {"lattice_angstrom": [[10.969, 0.0, 0.0], [0.0, 10.969, 0.0], [0.0, 0.0, 10.969]], "sites_fractional": [["O", 0.7333, 0.0689, 0.5958], ["O", 0.1967, 0.3906, 0.5133], ["O", 0.6521, 0.5876, 0.9944], ["O", 0.3392, 0.4156, 0.8279], ["O", 0.7647, 0.4829, 0.4072], ["Al", 0.8196, 0.0378, 0.1985], ["O", 0.9248, 0.3694, 0.2627], ["O", 0.1515, 0.3417, 0.2653], ["O", 0.6757, 0.3422, 0.1348], ["Hf", 0.7596, 0.6913, 0.4604], ["O", 0.778, 0.2688, 0.4911], ["Al", 0.0032, 0.8765, 0.5022], ["O", 0.9471, 0.9695, 0.6215], ["O", 0.0989, 0.3746, 0.765], ["Al", 0.164, 0.6685, 0.1069], ["O", 0.5368, 0.0443, 0.3837], ["Al", 0.573, 0.4523, 0.0598], ["Hf", 0.0218, 0.2868, 0.1284], ["Al", 0.4526, 0.0719, 0.9956], ["Hf", 0.3657, 0.3648, 0.4787], ["Al", 0.0525, 0.5765, 0.55], ["O", 0.4783, 0.087, 0.1586], ["O", 0.2531, 0.5694, 0.0053], ["Al", 0.0926, 0.2955, 0.6023], ["O", 0.6015, 0.36, 0.9145], ["O", 0.0302, 0.2406, 0.4404], ["O", 0.8345, 0.9655, 0.8917], ["O", 0.9274, 0.3914, 0.9888], ["O", 0.8566, 0.4587, 0.7594], ["O", 0.9713, 0.2012, 0.6629], ["O", 0.0308, 0.0089, 0.414], ["Al", 0.6453, 0.6961, 0.8633], ["O", 0.1642, 0.0802, 0.7969], ["O", 0.3743, 0.4604, 0.3225], ["O", 0.5406, 0.5664, 0.1803], ["O", 0.3862, 0.1787, 0.8895], ["Hf", 0.8917, 0.1153, 0.5039], ["Hf", 0.98, 0.0526, 0.7855], ["Hf", 0.266, 0.4503, 0.165], ["O", 0.5039, 0.8007, 0.2331], ["Hf", 0.9407, 0.8252, 0.9468], ["O", 0.1289, 0.7817, 0.5043], ["O", 0.4316, 0.2592, 0.629], ["O", 0.4497, 0.4924, 0.5895], ["O", 0.6925, 0.9421, 0.1859], ["Hf", 0.7285, 0.2319, 0.9776], ["O", 0.3372, 0.2137, 0.3616], ["Al", 0.9505, 0.3458, 0.8255], ["Hf", 0.2809, 0.7536, 0.6216], ["O", 0.9792, 0.4277, 0.5455], ["O", 0.6821, 0.8347, 0.5221], ["O", 0.623, 0.8523, 0.7717], ["O", 0.8672, 0.2088, 0.8593], ["Hf", 0.7499, 0.3253, 0.3115], ["Al", 0.3257, 0.312, 0.9515], ["O", 0.6139, 0.0821, 0.9453], ["Hf", 0.6011, 0.1724, 0.549], ["Hf", 0.5126, 0.4099, 0.7539], ["Al", 0.5441, 0.6248, 0.6025], ["O", 0.2816, 0.9239, 0.6876], ["O", 0.0743, 0.5308, 0.1312], ["O", 0.0683, 0.1268, 0.1989], ["Hf", 0.109, 0.9492, 0.1533], ["Hf", 0.3242, 0.1066, 0.6957], ["O", 0.0183, 0.601, 0.8774], ["Hf", 0.211, 0.8991, 0.869], ["O", 0.0365, 0.8542, 0.7985], ["O", 0.8479, 0.1682, 0.102], ["O", 0.5669, 0.2789, 0.3794], ["Hf", 0.79, 0.4264, 0.5846], ["Al", 0.8961, 0.6163, 0.7589], ["O", 0.6364, 0.8161, 0.9851], ["O", 0.3551, 0.9511, 0.9662], ["Al", 0.1731, 0.6963, 0.362], ["O", 0.1343, 0.7995, 0.0218], ["O", 0.8071, 0.1271, 0.3301], ["O", 0.0586, 0.9973, 0.9768], ["Al", 0.6764, 0.9406, 0.8917], ["Al", 0.5741, 0.891, 0.625], ["Hf", 0.1997, 0.5445, 0.8279], ["Al", 0.0461, 0.3992, 0.3825], ["Al", 0.9581, 0.5477, 0.0238], ["Al", 0.475, 0.168, 0.3012], ["O", 0.2376, 0.9859, 0.2733], ["O", 0.7678, 0.6954, 0.267], ["O", 0.4152, 0.3793, 0.0725], ["O", 0.925, 0.6565, 0.6057], ["Al", 0.9155, 0.7641, 0.2403], ["O", 0.9003, 0.6895, 0.0799], ["O", 0.1873, 0.3177, 0.0339], ["Hf", 0.6459, 0.7159, 0.1362], ["O", 0.0783, 0.5661, 0.391], ["O", 0.1758, 0.5938, 0.6492], ["O", 0.3154, 0.6904, 0.4431], ["O", 0.573, 0.6395, 0.4374], ["Al", 0.5499, 0.9552, 0.2508], ["O", 0.5494, 0.5922, 0.7752], ["O", 0.907, 0.7959, 0.4028], ["O", 0.2681, 0.6393, 0.2254], ["O", 0.0848, 0.7678, 0.2404], ["Hf", 0.442, 0.6399, 0.3198], ["O", 0.7044, 0.5884, 0.6139], ["O", 0.9224, 0.9134, 0.1635], ["Hf", 0.1683, 0.1307, 0.3669], ["O", 0.4944, 0.0348, 0.6349], ["O", 0.8103, 0.7147, 0.8458], ["O", 0.4641, 0.7661, 0.6162], ["O", 0.2104, 0.1616, 0.5676], ["O", 0.2649, 0.7226, 0.8098], ["O", 0.6495, 0.325, 0.6636]]}, "structure_after_r2scan": {"lattice_angstrom": [[11.028, -0.265, -0.109], [-0.265, 10.789, -0.17], [-0.109, -0.17, 11.059]], "sites_fractional": [["O", 0.7181, 0.0608, 0.5912], ["O", 0.1981, 0.3841, 0.5017], ["O", 0.6493, 0.592, 0.9991], ["O", 0.3399, 0.416, 0.8299], ["O", 0.7689, 0.4838, 0.4025], ["Al", 0.8204, 0.0339, 0.1944], ["O", 0.9274, 0.3631, 0.2699], ["O", 0.151, 0.3403, 0.2645], ["O", 0.6736, 0.3508, 0.1389], ["Hf", 0.7515, 0.6871, 0.4508], ["O", 0.7764, 0.2655, 0.4916], ["Al", 0.0025, 0.87, 0.5077], ["O", 0.9395, 0.964, 0.623], ["O", 0.1042, 0.3724, 0.7597], ["Al", 0.1615, 0.6644, 0.1068], ["O", 0.5342, 0.054, 0.3805], ["Al", 0.5689, 0.4552, 0.0623], ["Hf", 0.0174, 0.2859, 0.1291], ["Al", 0.464, 0.0813, 0.9905], ["Hf", 0.3685, 0.3726, 0.4754], ["Al", 0.056, 0.5898, 0.5497], ["O", 0.4835, 0.0958, 0.1563], ["O", 0.253, 0.5686, 0.0076], ["Al", 0.0959, 0.2951, 0.5977], ["O", 0.6017, 0.3628, 0.915], ["O", 0.024, 0.2355, 0.4431], ["O", 0.8433, 0.9613, 0.9039], ["O", 0.8978, 0.3855, 0.004], ["O", 0.8607, 0.4471, 0.7575], ["O", 0.9672, 0.2038, 0.6638], ["O", 0.0267, 0.0022, 0.4197], ["Al", 0.6538, 0.6948, 0.8661], ["O", 0.1649, 0.0798, 0.7984], ["O", 0.371, 0.465, 0.3218], ["O", 0.5237, 0.576, 0.1734], ["O", 0.3914, 0.1813, 0.8822], ["Hf", 0.8835, 0.107, 0.5027], ["Hf", 0.9825, 0.043, 0.7906], ["Hf", 0.2663, 0.4485, 0.1623], ["O", 0.4947, 0.8098, 0.2327], ["Hf", 0.9437, 0.8206, 0.9542], ["O", 0.1231, 0.7712, 0.515], ["O", 0.4296, 0.2618, 0.6232], ["O", 0.4422, 0.4993, 0.5978], ["O", 0.6865, 0.9397, 0.1809], ["Hf", 0.7431, 0.2566, 0.9804], ["O", 0.3362, 0.2132, 0.3637], ["Al", 0.9524, 0.3219, 0.7882], ["Hf", 0.2919, 0.7529, 0.625], ["O", 0.9843, 0.4292, 0.5455], ["O", 0.6826, 0.8348, 0.51], ["O", 0.6456, 0.8619, 0.7641], ["O", 0.879, 0.1986, 0.8641], ["Hf", 0.7527, 0.3205, 0.3098], ["Al", 0.3196, 0.3083, 0.9476], ["O", 0.6226, 0.0909, 0.9445], ["Hf", 0.5945, 0.1768, 0.5453], ["Hf", 0.5122, 0.4089, 0.7551], ["Al", 0.5472, 0.63, 0.6057], ["O", 0.2794, 0.9235, 0.691], ["O", 0.0729, 0.5175, 0.1253], ["O", 0.0581, 0.1247, 0.2054], ["Hf", 0.1077, 0.95, 0.1578], ["Hf", 0.3242, 0.1081, 0.695], ["O", 0.0223, 0.5917, 0.8827], ["Hf", 0.2139, 0.8992, 0.8734], ["O", 0.0343, 0.8487, 0.8036], ["O", 0.8412, 0.1695, 0.1068], ["O", 0.5653, 0.2899, 0.3808], ["Hf", 0.7933, 0.4333, 0.5798], ["Al", 0.9054, 0.6094, 0.7651], ["O", 0.6358, 0.8197, 0.9773], ["O", 0.3615, 0.9563, 0.9657], ["Al", 0.1719, 0.6997, 0.3618], ["O", 0.1369, 0.7977, 0.0251], ["O", 0.8058, 0.1174, 0.3308], ["O", 0.0677, 0.9975, 0.9821], ["Al", 0.684, 0.9487, 0.8934], ["Al", 0.5968, 0.9088, 0.6218], ["Hf", 0.2031, 0.5435, 0.8289], ["Al", 0.0517, 0.3972, 0.3866], ["Al", 0.953, 0.5388, 0.0232], ["Al", 0.4706, 0.1758, 0.2994], ["O", 0.2348, 0.9909, 0.2793], ["O", 0.7578, 0.6985, 0.2578], ["O", 0.4122, 0.3747, 0.0713], ["O", 0.9258, 0.6484, 0.6144], ["Al", 0.9136, 0.7567, 0.2389], ["O", 0.907, 0.6816, 0.0829], ["O", 0.1828, 0.309, 0.0303], ["Hf", 0.6338, 0.7294, 0.1332], ["O", 0.0816, 0.5647, 0.3923], ["O", 0.1827, 0.5894, 0.6489], ["O", 0.3158, 0.7113, 0.4399], ["O", 0.5648, 0.631, 0.4372], ["Al", 0.5485, 0.9656, 0.2468], ["O", 0.5569, 0.5939, 0.7745], ["O", 0.9106, 0.7797, 0.4025], ["O", 0.2623, 0.6393, 0.2277], ["O", 0.0832, 0.7665, 0.2417], ["Hf", 0.4374, 0.6506, 0.3191], ["O", 0.7035, 0.5903, 0.6077], ["O", 0.9191, 0.9076, 0.1629], ["Hf", 0.1635, 0.1339, 0.3726], ["O", 0.4918, 0.0382, 0.6336], ["O", 0.8163, 0.7031, 0.8515], ["O", 0.4733, 0.7724, 0.6207], ["O", 0.2041, 0.159, 0.5709], ["O", 0.2696, 0.725, 0.8138], ["O", 0.6477, 0.3339, 0.6584]]}, "run_times": ["r²SCAN and HSE06 on the channel's crystal in our DFT code (8 atoms): 52 s on 16 vCPUs (AMD EPYC).", "melt, quench and vibrations of the glass with PET-MAD, 6 runs (110 atoms): 1,183 to 3,055 s each on 4 vCPUs (AMD EPYC, Intel Xeon).", "r²SCAN relaxation of the glass in our DFT code, 6 runs (110 atoms): 103 to 421 s each on 16 vCPUs (AMD EPYC, Intel Xeon).", "levels of the glass in our DFT code, once with HSE06 and twice with dielectric-dependent PBE0, 6 runs (110 atoms): 289 to 497 s each on 16 vCPUs (AMD EPYC).", "melt and quench of the insulator on the channel with PET-MAD, 10 runs (265 atoms): 637 to 1,677 s each on 16 vCPUs (AMD EPYC, Intel Xeon).", "r²SCAN relaxation of the stack in our DFT code, 10 runs (265 atoms): 443 to 1,024 s each on 16 vCPUs (AMD EPYC, Intel Xeon)."]}